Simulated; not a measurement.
{"formula": "C3H4BN2Cl3", "space_group": "P-1", "property": "band gap under pressure", "method": {"name": "r²SCAN+rVV10, from cells of slightly less and more volume with the shape and atoms relaxed, at 0 K", "program": "dft", "known_error": "In our tests of r²SCAN on nine mostly stiff crystals without moments, the gap's dE/d ln V was on average 1.0 eV from the measured one and its dE/dP 7 meV per GPa, though a soft crystal's error per GPa can be many times that."}, "notes": ["Its molecules, chains or layers are only weakly bound to one another, so the modulus, and any slope per GPa, is rough.", "The remaining notes are on the crystal's structure and ground state.", "In a crystal of molecules, the gap in r²SCAN+rVV10 was typically 35 to 45% narrower than by G₀W₀ in our tests."], "values": {"gap_slope_with_pressure_meV_per_GPa": -136, "gap_slope_with_log_volume_eV": 1.83, "least_direct_gap_slope_with_log_volume_eV": 1.38, "hydrostatic_bulk_modulus_GPa": 13.5}, "structure": {"cell": {"a": 5.986, "b": 7.166, "c": 8.467, "alpha": 84.48, "beta": 80.77, "gamma": 71.25}, "sites": [["C", "2i", 0.0252, 0.1388, 0.3188], ["C", "2i", 0.0538, 0.6624, 0.6693], ["C", "2i", 0.3006, 0.74, 0.7969], ["H", "2i", 0.0198, 0.4324, 0.382], ["H", "2i", 0.1263, 0.0414, 0.7898], ["H", "2i", 0.1768, 0.0269, 0.3588], ["H", "2i", 0.4476, 0.7313, 0.8589], ["B", "2i", 0.402, 0.3688, 0.7608], ["N", "2i", 0.1318, 0.9051, 0.7619], ["N", "2i", 0.2573, 0.5884, 0.7419], ["Cl", "2i", 0.2551, 0.251, 0.9363], ["Cl", "2i", 0.2942, 0.6513, 0.2042], ["Cl", "2i", 0.4097, 0.2437, 0.5769]], "relaxed_in": "r²SCAN+rVV10", "starting_structure": "a measured one from the Crystallography Open Database"}, "ground_state": {"method": "r²SCAN+rVV10", "program": "dft", "energy_above_hull_meV_per_atom": 143, "band_gap_eV": 4.76, "magnetic_order": "none"}, "notes_on_the_results": {"notes": ["With 2% less and more volume (steps of 0.02 in ln V), and the shape and atoms relaxed, the pressure changes by +0.29 and −0.25 GPa, which is a bulk modulus of 13.5 GPa. Each 1% of volume changes a by 0.36%, b by 0.18% and c by 0.43%, and the angles too.", "The r²SCAN+rVV10 gap changes by −37 meV when squeezed and by +36 meV when stretched, so dE/d ln V is 1.83 eV and dE/dP is −135.7 meV per GPa.", "The least direct gap changes by −28 meV when squeezed and by +27 meV when stretched, so its dE/d ln V is 1.38 eV and its dE/dP is −101.8 meV per GPa."]}, "run_times": {"this_property": ["r²SCAN+rVV10 relaxation in a fixed cell, 11 runs (26 atoms, 140 k-points): from 26 s (2 steps) to 78 s (7 steps) on 16 vCPUs (Intel Xeon), summing to 8.4 min.", "r²SCAN+rVV10 single point with band energies, 3 runs (26 atoms, 32 k-points, bands at 77 k-points): 14 to 22 s each on 16 vCPUs (Intel Xeon), summing to 58 s.", "Together these used 2.5 vCPU-hours."]}}